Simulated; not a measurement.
{"formula": "CsH", "space_group": "Fm-3m", "property": "the elastic constants, and the bulk, shear and Young's moduli", "method": {"name": "small strains, starting from the crystal as relaxed in optB88-vdW", "program": "VASP 6.6.1", "run_in": "optB88-vdW", "as_run": ["VASP strained the relaxed crystal, in optB88-vdW."], "in_general": "The cell is strained slightly along each independent direction, its atoms are relaxed, and the elastic constants are read from the stresses, in the ground state's own method and magnetic order. The moduli are Hill's means for a dense polycrystal at 0 K. They say how a perfect crystal gives at first, and nothing of when it yields or breaks. Our DFT code, VASP or ABINIT gives the forces and stresses, and our own scripts fit the constants to them. Outside our DFT code they also relax the atoms, and they correct VASP's stress for its cutoff."}, "notes": ["VASP strained the relaxed crystal, in optB88-vdW."], "structure": {"cell": {"a": 6.292}, "sites": [["Cs", "4a", 0, 0, 0], ["H", "4b", 0.5, 0.5, 0.5]], "relaxed_in": "optB88-vdW", "starting_structure": "a measured one from the Crystallography Open Database"}, "values": {"bulk_modulus_in_GPa": 11, "shear_modulus_in_GPa": 8, "Young's_modulus_in_GPa": 18}, "notes_on_the_results": {"notes": ["Elastic constants in GPa (atoms relaxed under strains of about 1%): C₁₁ = 28.8, C₁₂ = 2.0, C₄₄ = 5.0.", "A polycrystal, by Hill's mean: bulk modulus 10.9 GPa, shear modulus 7.6 GPa, Young's modulus 18.4 GPa, Poisson's ratio 0.22."]}, "run_times": {"this_calculation": ["The learned potential PET-OMat, finite-difference Hessian to precondition DFT's relaxation, 2 runs (2 atoms): 1 s each on 4 vCPUs (AMD EPYC).", "VASP, optB88-vdW relaxation in a fixed cell for the elastic constants, 2 runs (2 atoms, 7×7×7 k-mesh, 1 step): 19 to 24 s each on 16 vCPUs (Intel Xeon).", "Together these used 12 vCPU-minutes."]}}